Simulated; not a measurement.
{"formula": "CeAuAl3", "space_group": "I4mm", "property": "Mössbauer parameters", "of": {"nucleus": "197Au"}, "method": {"name": "r²SCAN", "program": "dft", "known_error": "Those of linear gold(I) were 11 to 38% too small, and those of square-planar gold(III) up to 1.9 mm/s off, most of all where the measured one is near zero. These runs use the DFT code's usual PAW data, as the ground state did."}, "notes": ["The hyperfine field rests on the calculated magnetic order, leaves out its orbital and dipolar parts, which can be as large, and isn't given as a value. It has hardly been tested at this nucleus, and may be several times off.", "Spin–orbit coupling is left out, which can move the gradients at and beside Ce and Au. In our tests it moved some heavy elements' by next to nothing, and Bi's in Bi₂Se₃ by over half.", "The gradients are those of the magnetic state, whose order, uneven filling of the orbitals or slight distortion can give a site a gradient or an asymmetry that the structure's symmetry forbids.", "The line was fitted to shifts from −1.47 to +2.45 mm/s, so one outside that range may be further off.", "The remaining notes are on the crystal's structure and ground state.", "r²SCAN leaves the 4f electron of trivalent Ce at the Fermi level, which can make an insulator a metal. A partly filled 4f shell has several states in r²SCAN, and a calculation can end in one that is up to 0.1 eV per atom above the lowest.", "r²SCAN can give a metal moments that are too large, or that the real one lacks, and can choose the wrong order."], "caution": "The crystal's structure or ground state is in some doubt; see the notes after the results.", "values": {"sites": {"Au": {"isomer_shift_mm_per_s": null, "quadrupole_splitting_mm_per_s": -0.13, "Vzz_1e21_V_per_m2": -1.18, "asymmetry": 0.13, "Vzz_axis": "along c (towards a neighbouring Al)", "contact_hyperfine_field_T": null}}}, "structure": {"cell": {"a": 4.314, "c": 10.947}, "sites": [["Ce", "2a", 0, 0, 0], ["Au", "2a", 0, 0, 0.3615], ["Al", "2a", 0, 0, 0.5886], ["Al", "4b", 0, 0.5, 0.2373]], "relaxed_in": "r²SCAN", "starting_structure": "a calculated one from the Materials Project"}, "ground_state": {"method": "r²SCAN", "program": "dft", "energy_above_hull_meV_per_atom": 0, "magnetic_order": "antiferromagnetic", "kind_of_order_is_decided_in_this_method": false}, "notes_on_the_results": {"notes": ["The parameters are for atoms at rest. Velocities are for the γ ray of 77.3 keV. The splitting has the sign of eQVzz, for the ground level's tabulated quadrupole moment Q of +547 mb (Stone, IAEA, INDC(NDS)-0833, 2021).", "At Au the isomer shift comes out as +5.09 mm/s.", "At Au, a coarser mesh of k-points changes the quadrupole splitting by 0.02 mm/s.", "At Au the calculation gives a contact hyperfine field of size 0.6 T.", "By Löwdin's projections in the DFT code, Au's d orbitals hold 9.52 electrons, and dxy + dx²−y² − (dxz + dyz)/2 − dz² is +0.01, with z along the axis of Vzz. These counts move charge from anions to cations, so they compare only between sites with like neighbours, and to about 0.03 electron. A positive imbalance makes Vzz more positive, but uneven p orbitals, which aren't counted, often outweigh it.", "The isomer shift is against a source in Pt, from the density at the nucleus by a straight line that is fitted to the measured shifts of 12 sites. It misses those by nearly a fifth of their range, so the shift isn't given as a value.", "The remaining notes are on the crystal's structure and ground state.", "The magnetic order is undecided, since the lowest states are too close to rank with confidence."]}, "run_times": {"this_property": ["r²SCAN single point with electric field gradients (10 atoms, 2,000 k-points, spin-polarised): 49 s on 16 vCPUs (AMD EPYC).", "r²SCAN single point with electric field gradients on a coarser k-mesh as a check (10 atoms, 972 k-points, spin-polarised): 2.9 min on 4 vCPUs (Intel Xeon).", "r²SCAN single point (10 atoms, 448 k-points, spin-polarised): 1.7 min on 16 vCPUs (AMD EPYC).", "Together these used 51 vCPU-minutes."]}}